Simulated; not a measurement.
{"formula": "Eu(TeO3)Cl", "space_group": "Pnma", "property": "Bader charges", "method": {"name": "r²SCAN, with Bader's analysis of the density", "program": "our DFT code", "known_error": "In our tests on over 100 crystals, our DFT code's and VASP's mean charges of an element differed by 0.01 e in the median, and by about 0.3 e at most, in perchlorates, where our DFT code's match a calculation with all the electrons."}, "notes": ["A Bader charge is not an oxidation state: in a salt it's usually smaller, and in an alloy it also counts how the atoms share the space.", "Our own script averages the atoms' charges, and gives any maximum of the density on a bond between two like atoms of a non-metal or metalloid to those atoms.", "The values leave out spin–orbit coupling.", "The remaining notes are on the crystal's structure and ground state.", "r²SCAN puts Eu's filled 4f levels too high, which narrows the gap of a compound of divalent Eu or closes it, and its volume can be 5% too small. It also binds trivalent Eu too weakly, by about 0.6 eV for each Eu atom beyond its usual error, in our test against measurement.", "Beside the open 4f shell of trivalent Ce, Eu or Yb, the gap in r²SCAN usually opens at the 4f levels, and was 4 to 8 times too narrow in our tests on five oxides.", "r²SCAN can choose the wrong magnetic order, or give one to a crystal that really has none."], "caution": "The crystal's structure or ground state is in some doubt; see the notes after the results.", "values": {"mean_charges_e": {"Eu": 2.16, "Te": 2.37, "Cl": -0.76, "O": -1.26}, "mean_basin_volumes_Å3": {"Eu": 15.6, "Te": 21.4, "Cl": 34.3, "O": 17.0}}, "structure": {"cell": {"a": 7.424, "b": 7.143, "c": 9.216}, "sites": [["Eu", "4c", 0.0992, 0.25, 0.0389], ["Te", "4c", 0.1873, 0.25, 0.6316], ["Cl", "4c", 0.4414, 0.25, 0.184], ["O", "4c", 0.2451, 0.25, 0.8272], ["O", "8d", 0.1463, 0.5688, 0.0679]], "relaxed_in": "r²SCAN", "starting_structure": "a guess, made by putting other elements into another crystal's structure, and relaxing or resizing it with learned potentials"}, "ground_state": {"method": "r²SCAN", "program": "our DFT code", "energy_above_hull_meV_per_atom": 0, "magnetic_order": "ferromagnetic", "kind_of_order_is_decided_in_this_method": false}, "notes_on_the_results": {"notes": ["The remaining notes are on the crystal's structure and ground state.", "Its Eu has a moment of about 6 μB, which marks it as trivalent, or nearly so. The real trivalent ion has no moment in its ground state, since its orbital moment, which is left out here, cancels its spin. r²SCAN also puts its one empty majority-spin 4f level at or just above the Fermi level, which closes any real gap or makes it far too narrow.", "The magnetic order is undecided, since an order that lay near or below parallel spins in rougher runs has no final run on this structure.", "A distortion to a lower symmetry strains the crystal by up to 0.5% and shifts atoms by up to 0.04 Å, which is averaged out in the structure that is given."]}, "run_times": {"this_property": ["Our DFT code, r²SCAN single point with Bader charges (48 atoms, 50 k-points, spin-polarised): 10 min on 16 vCPUs (Intel Xeon)."]}}